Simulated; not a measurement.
{"formula": "TiS2", "space_group": "P-3m1", "property": "band gap", "method": {"name": "HSE06, without phonons or spin–orbit coupling, but for the values that name the coupling", "program": "dft"}, "values": {"band_gap_eV": 0.62, "gap_type": "indirect", "valence_top_at": "Γ", "conduction_bottom_at": "L", "least_direct_gap_eV": 1.16, "least_direct_gap_at": "Γ", "band_gap_with_spin_orbit_eV": 0.59}, "measured": ["The measured band gap is 0.3 ± 0.1 eV, an indirect gap, at an unstated temperature, by angle-resolved photoemission, on a nearly stoichiometric sample, taken here to be of the form with space group P-3m1 (Barry et al., Journal of Physics C: Solid State Physics, 1983).", "Another published value of the band gap is 0.58 eV, an indirect gap, from Γ to L, at 10 K, by angle-resolved photoemission, on a single crystal, taken here to be of the form with space group P-3m1 (Cui et al., arXiv:1008.1146, 2010).", "A measured gap includes the effects of vibrations and of spin–orbit coupling, which usually narrow it, and an optical one is lower again by the exciton's binding. Where the gap is indirect, a value that isn't said to be direct or indirect may be the lowest direct gap.", "Measured: band gap 0.17 eV (1T).", "Measured: band gap 0.2 eV (approximate, degenerate semiconductor).", "Measured: optical gap 0.7 eV (C6 (CdI2 type), 298 K, near-stoichiometric, slightly Ti-rich)."], "structure": {"cell": {"a": 3.411, "c": 5.74}, "sites": [["Ti", "1a", 0, 0, 0], ["S", "2d", "1/3", "2/3", 0.2448]], "relaxed_in": "r²SCAN+rVV10", "starting_structure": "a calculated one from the Materials Project"}, "ground_state": {"method": "r²SCAN+rVV10", "program": "dft", "energy_above_hull_meV_per_atom": 0, "band_gap_eV": 0.13, "magnetic_order": "none"}, "notes_on_the_results": {"notes": ["The gap with spin–orbit coupling is HSE06's, less the 0.03 eV that the coupling takes from the gap in r²SCAN on this structure.", "The remaining notes are on the crystal's structure and ground state.", "The crystal's relaxation began in space group P-3m1 with 9 atoms in the primitive cell, and ended within 0.03 Å of a smaller cell in that group."], "on_the_method": {"known_error": "In our tests on 27 semiconductors to which it gave under 1 eV, HSE06 missed the measured gap by 0.2 eV on average."}}, "run_times": {"this_property": ["HSE06 single point with band energies (3 atoms, 288 k-points, bands at 3 k-points): 7 s on 16 vCPUs (AMD EPYC).", "HSE06 single point (3 atoms, 288 k-points): 12 s on 16 vCPUs (AMD EPYC).", "r²SCAN single point, 2 runs (3 atoms): 4 s (196 k-points) and 5 s (847 k-points) on 4 vCPUs (AMD EPYC).", "r²SCAN single point with band energies, 3 runs (3 atoms, 450 k-points): from 4 s (bands at 6 k-points) to 6 s (bands at 232 k-points) on 4 vCPUs (AMD EPYC), summing to 15 s.", "r²SCAN+SOC single point with band energies (3 atoms, 288 k-points, with a search for the band edges over many further k-points): 9 s on 4 vCPUs (AMD EPYC).", "Together these used 7.3 vCPU-minutes.", "Of these, the runs added for a study of the band edges with spin–orbit coupling (methods run: r²SCAN, r²SCAN+SOC) used 2.2 vCPU-minutes.", "A calculation may also rest on runs that weren't added for it."]}}